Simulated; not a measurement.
{"material": "Fm-3m ErAs(100) on Pnma Ni₂Si(100)", "family": "joints between two conductors", "design": {"substrate": "Ni2Si", "film": "ErAs", "fit": 1}, "method": "One abrupt interface between two stoichiometric slabs in vacuum, at 0 K, with the film strained to the substrate. Indices are on the axes of each space group's standard setting. Each crystal was relaxed beforehand in r²SCAN+rVV10 in VASP. The learned potential PET-MAD ranked its faces and endings, and with D3 chose the arrangement, and but for magnetic metals and some other magnets set the film's thinning and inner displacements and each slab's far face, which DFT holds as they are. r²SCAN+rVV10 in our DFT code (PAW, 480 eV, dipole correction) relaxed up to 6 Å on each side of the interface, and the same atoms of each slab alone, for up to three pairs of endings. The values are those of the pair with the highest work of separation less the cost of its two cuts, which is the potential's less what the bare slabs gain in DFT.", "check_against_measurements": {"summary": "The works were compared with published values for 30 pairs. The 6 pairs of solid elements, whose values rest on estimated surface energies, were 0.27 J/m² off (root mean square), but the 24 of a metal on a carbide, nitride or boride, mostly measured as liquid drops and then raised by 28% (the median by which the solid metals' calculated surface energies exceed their liquids' measured surface tensions), were 1.3 J/m² too high on average, and their differences hardly beat predicting none (1.15 against 1.26 J/m²). The work functions of 41 faces, nearly all of elements, were 0.31 eV off, and 0.11 eV too low on average. Works between other compounds, and the distance, are unchecked. About a fifth of the library was added after this comparison: most of its magnets, ordered alloys and semimetals, every crystal of over 24 atoms, and those with Pr, Nd or a noble gas.", "properties": {"work of separation": {"bar": "missed, with an error in a change of 1.18 J/m², against a bar of 0.45 and 1.44 for predicting no change", "least_change_taken_as_resolved": "1.45 J/m²"}, "contact potential": {"bar": "missed, with an error in a change of 0.41 eV, against a bar of 0.30 and 0.82 for predicting no change", "least_change_taken_as_resolved": "0.45 eV"}}}, "known_limit": "Where our DFT code holds a lanthanide's 4f shell in the core, it uses pslibrary's PAW files with an added f projector. That projector was set by agreement with VASP, so a repeat in VASP isn't wholly independent.", "warnings": ["The 4f electrons of Er are held in the core, as for a trivalent atom, by pslibrary's PAW files with an added f projector that was set by agreement with VASP.", "Nothing tests how far the two crystals would react in time, or whether this interface could be grown. Other faces, endings or oxygen contents can give very different values."], "caution": "Some of these results are doubtful; see the notes after them.", "substrate": {"formula": "Ni2Si", "space_group": "Pnma", "lattice_lengths_A": [4.913, 3.698, 6.996], "face": "(100)", "cells_in_the_ending": 1, "outer_planes_before_relaxing": "Ni, Ni at 0.4 Å, NiSi at 1.1 Å, NiSi at 1.7 Å", "on_the_relaxed_bare_face": "each element's outermost atom lies at a depth of 0.0 Å for Ni and 0.8 Å for Si", "bare_work_function_eV": 4.58}, "film": {"formula": "ErAs", "space_group": "Fm-3m", "lattice_lengths_A": [5.739, 5.739, 5.739], "face": "(100)", "cells_in_the_ending": 1, "outer_planes_before_relaxing": "ErAs, ErAs at 2.9 Å", "on_the_relaxed_bare_face": "each element's outermost atom lies at a depth of 0.0 Å for As and 0.2 Å for Er", "note": "The lattice lengths are the unstrained crystal's, and the bare levels the strained film's.", "bare_work_function_eV": 4.09}, "fit": "8 cells of ErAs(100) on 5 of Ni₂Si(100), with [011] along [011], in 129.4 Å² and 230 atoms; the film is strained by +1.9% and −3.6% in the plane and +0.5% along its normal", "values": {"work_of_separation_J_per_m2": 2.19, "shortest_distance_across_A": 2.28, "contact_potential_eV": -0.49}, "standard_errors": {}, "definitions": {"work_of_separation_J_per_m2": "The energy to part the interface into two relaxed slabs, with the film still strained.", "shortest_distance_across_A": "The shortest distance between an atom of the substrate and one of the film.", "contact_potential_eV": "The film's work function less the substrate's, on the bare faces that join."}, "search": ["the learned potential PET-MAD, with D3's dispersion, relaxed 30 placings of 3 pairs of endings, and has a work of separation of 2.23 J/m² for this one", "Ni₂Si ends, before relaxing and in one cell of its face, in Ni, Ni at 0.4 Å, NiSi at 1.1 Å, NiSi at 1.7 Å", "ErAs ends, before relaxing and in one cell of its face, in ErAs, ErAs at 2.9 Å", "the potential has no spin, and was given Y in place of Er"], "other_endings": ["in the same DFT with Ni₂Si ending in Ni, NiSi at 0.7 Å, NiSi at 1.3 Å, Ni at 2.0 Å, which ranks 0.15 J/m² behind: contact potential −0.75 eV and work of separation 1.95 J/m², with a bare work function of 4.83 eV for Ni₂Si and As–Ni nearest across (its joined cell's furthest atom, of Si, moved 0.47 Å)", "in the same DFT with Ni₂Si ending in NiSi, NiSi at 0.7 Å, Ni at 1.4 Å, Ni at 1.8 Å, which ranks 0.48 J/m² behind: contact potential −0.55 eV and work of separation 1.71 J/m², with a bare work function of 4.64 eV for Ni₂Si and As–Ni nearest across (its joined cell's furthest atom, of Ni, moved 0.54 Å)"], "bonding": "shortest distance across 2.28 Å (As–Ni, the film's atom first); contacts within 1.17 times their covalent radii and 0.7 Å of both atoms' shortest: As–Ni 9.3 per nm² at 2.28–2.58 Å, Er–Ni 13.1 per nm² at 2.61–3.24 Å, Er–Si 4.6 per nm² at 3.06–3.32 Å", "structure": {"cell_A": [[3.698, 6.996, 0.0], [-14.792, 6.996, 0.0], [0.0, 0.0, 38.4]], "symbols": "Ni Si Si Ni Ni Ni Ni Si Si Ni Ni Ni Ni Si Si Ni Ni Ni Ni Si Si Ni Ni Ni Ni Si Si Ni Ni Ni Ni Si Si Ni Ni Ni Ni Si Si Ni Ni Ni Ni Si Si Ni Ni Ni Ni Si Si Ni Ni Ni Ni Si Si Ni Ni Ni Ni Si Si Ni Ni Ni Ni Si Si Ni Ni Ni Ni Si Si Ni Ni Ni Ni Si Si Ni Ni Ni Ni Si Si Ni Ni Ni Ni Si Si Ni Ni Ni Ni Si Si Ni Ni Ni Ni Si Si Ni Ni Ni Ni Si Si Ni Ni Ni Ni Si Si Ni Ni Ni Ni Si Si Ni Ni Ni Ni Si Si Ni Ni Ni Ni Si Si Ni Ni Ni Ni Si Si Ni Ni Ni Ni Si Si Ni Ni Ni Er As Er As Er As Er As Er As Er As Er As Er As Er As Er As Er As Er As Er As Er As Er As Er As Er As Er As Er As Er As Er As Er As Er As Er As Er As Er As Er As Er As Er As Er As Er As Er As Er As Er As Er As Er As Er As Er As Er As Er As", "substrate_atoms": 150, "positions_from_the_learned_potential_A": [[-10.17, 7.45, 6.79], [-10.17, 9.73, 6.87], [-12.02, 6.28, 7.25], [-8.32, 10.98, 7.38], [-8.32, 8.61, 7.94], [-10.17, 12.43, 8.34], [-10.17, 10.05, 9.14], [-10.17, 7.74, 9.1], [-8.32, 11.26, 9.65], [-12.02, 6.56, 9.73], [-8.32, 8.96, 10.44], [-10.17, 11.97, 10.84], [-10.17, 7.41, 11.41], [-10.17, 9.7, 11.62], [-12.02, 6.2, 12.02], [-8.32, 10.91, 12.21], [-8.29, 8.46, 12.81], [-10.2, 12.48, 13.24], [-10.13, 10.07, 13.88], [-10.16, 7.76, 13.88], [-8.29, 11.26, 14.53], [-12.03, 6.57, 14.48], [-8.27, 8.98, 15.22], [-10.13, 12.1, 15.71], [-10.17, 7.37, 16.07], [-10.13, 9.67, 16.42], [-12.02, 6.22, 16.73], [-8.33, 10.92, 16.96], [-8.49, 8.5, 17.64], [-13.56, 6.75, 18.28], [-6.47, 7.45, 6.79], [-6.47, 9.73, 6.87], [-8.32, 6.28, 7.25], [-8.32, 3.98, 7.38], [-4.62, 8.61, 7.94], [-10.17, 5.44, 8.34], [-6.47, 10.05, 9.14], [-6.47, 7.74, 9.1], [-8.32, 4.26, 9.65], [-8.32, 6.56, 9.73], [-4.62, 8.96, 10.44], [-10.17, 4.97, 10.84], [-6.47, 7.41, 11.41], [-6.47, 9.7, 11.62], [-8.32, 6.2, 12.02], [-4.62, 10.91, 12.21], [-4.58, 8.44, 12.89], [-10.17, 5.46, 13.24], [-6.44, 10.02, 13.87], [-6.45, 7.74, 14.0], [-8.28, 4.23, 14.44], [-8.32, 6.52, 14.56], [-4.58, 9.08, 15.4], [-10.05, 4.84, 15.68], [-6.57, 7.4, 16.23], [-6.5, 9.68, 16.72], [-8.42, 6.22, 16.88], [-4.64, 10.91, 17.46], [-4.87, 8.38, 17.73], [-10.32, 5.46, 17.95], [-2.77, 7.45, 6.79], [-2.77, 9.73, 6.87], [-4.62, 6.28, 7.25], [-4.62, 3.98, 7.38], [-0.92, 8.61, 7.94], [-6.47, 5.44, 8.34], [-2.77, 10.05, 9.14], [-2.77, 7.74, 9.1], [-4.62, 4.26, 9.65], [-4.62, 6.56, 9.73], [-0.93, 8.96, 10.44], [-6.47, 4.97, 10.84], [-2.77, 7.41, 11.41], [-2.77, 9.7, 11.62], [-4.62, 6.2, 12.02], [-4.62, 3.92, 12.21], [-0.93, 8.42, 12.88], [-6.44, 5.48, 13.28], [-2.74, 10.02, 13.88], [-2.76, 7.77, 14.2], [-4.65, 4.26, 14.56], [-4.63, 6.56, 14.73], [-0.9, 9.01, 15.36], [-6.58, 4.89, 15.78], [-2.79, 7.41, 16.49], [-2.82, 9.65, 16.89], [-4.66, 6.18, 17.04], [-4.64, 3.93, 17.02], [-0.91, 8.52, 17.78], [-6.62, 5.71, 18.15], [-13.87, 7.45, 6.79], [0.92, 2.73, 6.87], [2.77, 6.28, 7.25], [-12.02, 10.98, 7.38], [-12.02, 8.61, 7.94], [0.93, 5.44, 8.34], [0.92, 3.05, 9.14], [-13.87, 7.74, 9.1], [-12.02, 11.26, 9.65], [2.77, 6.56, 9.73], [-12.02, 8.96, 10.44], [0.92, 4.97, 10.84], [-13.87, 7.41, 11.41], [0.92, 2.7, 11.62], [2.77, 6.2, 12.02], [-12.02, 10.91, 12.21], [-12.03, 8.48, 12.78], [0.92, 5.57, 13.25], [0.9, 3.07, 13.86], [-13.91, 7.76, 13.87], [-12.0, 11.28, 14.48], [2.78, 6.56, 14.69], [-12.02, 9.03, 15.12], [0.92, 4.99, 15.61], [-13.84, 7.59, 16.07], [1.0, 2.7, 16.97], [2.9, 6.17, 17.05], [-11.92, 10.89, 16.82], [-11.86, 8.45, 17.44], [1.05, 4.97, 17.94], [0.92, 7.45, 6.79], [-2.77, 2.73, 6.87], [-0.92, 6.28, 7.25], [-0.92, 3.98, 7.38], [-0.92, 1.61, 7.94], [-2.77, 5.44, 8.34], [-2.77, 3.05, 9.14], [0.93, 7.74, 9.1], [-0.92, 4.26, 9.65], [-0.92, 6.56, 9.73], [-0.93, 1.97, 10.44], [-2.77, 4.97, 10.84], [0.92, 7.41, 11.41], [-2.77, 2.7, 11.62], [-0.92, 6.2, 12.02], [-0.92, 3.92, 12.21], [-1.01, 1.46, 12.84], [-2.77, 5.56, 13.27], [-2.81, 3.07, 13.86], [0.9, 7.78, 14.2], [-0.95, 4.26, 14.5], [-0.92, 6.54, 14.78], [-1.0, 2.02, 15.29], [-2.8, 4.99, 15.66], [0.99, 7.34, 16.48], [-2.75, 2.64, 16.92], [-0.85, 6.21, 17.14], [-0.93, 3.89, 16.91], [-0.78, 1.42, 17.69], [-2.74, 5.3, 17.99], [-1.32, 3.19, 31.46], [1.45, 4.06, 31.61], [1.46, 4.06, 28.65], [-1.32, 3.19, 28.62], [-1.32, 3.18, 25.72], [1.46, 4.06, 25.72], [1.43, 4.08, 22.86], [-1.33, 3.18, 22.82], [-1.32, 3.25, 19.86], [1.36, 4.13, 20.07], [-12.41, 8.44, 31.46], [-9.64, 9.31, 31.61], [-9.64, 9.31, 28.65], [-12.41, 8.44, 28.62], [-12.41, 8.43, 25.72], [-9.64, 9.31, 25.72], [-9.61, 9.3, 22.75], [-12.4, 8.44, 22.87], [-12.46, 8.52, 20.07], [-9.63, 9.25, 19.67], [-8.72, 6.69, 31.46], [-5.94, 7.56, 31.61], [-5.94, 7.56, 28.65], [-8.72, 6.69, 28.62], [-8.71, 6.68, 25.72], [-5.94, 7.56, 25.72], [-5.93, 7.57, 22.76], [-8.72, 6.68, 22.82], [-8.77, 6.66, 19.97], [-5.92, 7.5, 19.73], [-5.02, 4.94, 31.46], [-2.24, 5.81, 31.61], [-2.24, 5.81, 28.65], [-5.02, 4.94, 28.62], [-5.01, 4.93, 25.72], [-2.24, 5.81, 25.72], [-2.23, 5.81, 22.88], [-5.03, 4.94, 22.88], [-4.87, 4.9, 20.06], [-2.21, 5.82, 20.15], [0.53, 6.69, 31.46], [-0.39, 0.57, 31.61], [-0.39, 0.56, 28.65], [0.53, 6.69, 28.62], [0.53, 6.68, 25.72], [-0.39, 0.56, 25.72], [-0.4, 0.57, 22.81], [0.54, 6.71, 22.85], [0.54, 6.76, 19.95], [-0.39, 0.6, 19.92], [-10.57, 11.93, 31.46], [-11.49, 5.81, 31.61], [-11.49, 5.81, 28.65], [-10.56, 11.93, 28.62], [-10.56, 11.93, 25.72], [-11.48, 5.81, 25.72], [-11.51, 5.8, 22.77], [-10.57, 11.92, 22.77], [-10.74, 11.8, 19.85], [-11.67, 5.82, 19.8], [-6.87, 10.19, 31.46], [-7.79, 4.06, 31.61], [-7.79, 4.06, 28.65], [-6.87, 10.18, 28.62], [-6.86, 10.18, 25.72], [-7.79, 4.06, 25.72], [-7.79, 4.06, 22.75], [-6.86, 10.18, 22.72], [-6.86, 10.17, 19.73], [-7.7, 4.09, 19.78], [-3.17, 8.44, 31.46], [-4.09, 2.31, 31.61], [-4.09, 2.31, 28.65], [-3.17, 8.44, 28.62], [-3.16, 8.43, 25.72], [-4.09, 2.31, 25.72], [-4.09, 2.31, 22.82], [-3.18, 8.44, 22.81], [-3.09, 8.41, 19.88], [-4.1, 2.3, 19.94]], "relaxed_positions_A": [[-10.17, 7.45, 6.79], [-10.17, 9.73, 6.87], [-12.02, 6.28, 7.25], [-8.32, 10.98, 7.38], [-8.32, 8.61, 7.94], [-10.17, 12.43, 8.34], [-10.17, 10.05, 9.14], [-10.17, 7.74, 9.1], [-8.32, 11.26, 9.65], [-12.02, 6.56, 9.73], [-8.32, 8.96, 10.44], [-10.17, 11.97, 10.84], [-10.17, 7.41, 11.41], [-10.17, 9.7, 11.62], [-12.02, 6.2, 12.02], [-8.32, 10.91, 12.21], [-8.29, 8.43, 12.85], [-10.2, 12.55, 13.28], [-10.14, 10.1, 13.87], [-10.16, 7.81, 14.0], [-8.29, 11.27, 14.53], [-12.03, 6.57, 14.56], [-8.3, 9.03, 15.28], [-10.12, 12.08, 15.77], [-10.17, 7.38, 16.18], [-10.14, 9.64, 16.59], [-12.01, 6.22, 16.81], [-8.34, 10.91, 17.02], [-8.45, 8.48, 17.71], [-13.56, 6.67, 18.36], [-6.47, 7.45, 6.79], [-6.47, 9.73, 6.87], [-8.32, 6.28, 7.25], [-8.32, 3.98, 7.38], [-4.62, 8.61, 7.94], [-10.17, 5.44, 8.34], [-6.47, 10.05, 9.14], [-6.47, 7.74, 9.1], [-8.32, 4.26, 9.65], [-8.32, 6.56, 9.73], [-4.62, 8.96, 10.44], [-10.17, 4.97, 10.84], [-6.47, 7.41, 11.41], [-6.47, 9.7, 11.62], [-8.32, 6.2, 12.02], [-4.62, 10.91, 12.21], [-4.58, 8.4, 12.92], [-10.16, 5.52, 13.27], [-6.45, 10.04, 13.86], [-6.46, 7.79, 14.11], [-8.29, 4.26, 14.43], [-8.32, 6.54, 14.64], [-4.59, 9.13, 15.44], [-10.07, 4.83, 15.7], [-6.56, 7.41, 16.31], [-6.5, 9.68, 16.8], [-8.42, 6.2, 16.94], [-4.63, 10.91, 17.48], [-4.83, 8.39, 17.79], [-10.3, 5.4, 18.02], [-2.77, 7.45, 6.79], [-2.77, 9.73, 6.87], [-4.62, 6.28, 7.25], [-4.62, 3.98, 7.38], [-0.92, 8.61, 7.94], [-6.47, 5.44, 8.34], [-2.77, 10.05, 9.14], [-2.77, 7.74, 9.1], [-4.62, 4.26, 9.65], [-4.62, 6.56, 9.73], [-0.93, 8.96, 10.44], [-6.47, 4.97, 10.84], [-2.77, 7.41, 11.41], [-2.77, 9.7, 11.62], [-4.62, 6.2, 12.02], [-4.62, 3.92, 12.21], [-0.93, 8.39, 12.92], [-6.44, 5.55, 13.32], [-2.76, 10.04, 13.87], [-2.76, 7.81, 14.28], [-4.66, 4.28, 14.55], [-4.63, 6.57, 14.79], [-0.9, 9.07, 15.38], [-6.58, 4.88, 15.8], [-2.78, 7.39, 16.52], [-2.81, 9.63, 16.93], [-4.65, 6.2, 17.09], [-4.68, 3.95, 17.07], [-0.9, 8.51, 17.79], [-6.61, 5.71, 18.2], [-13.87, 7.45, 6.79], [0.92, 2.73, 6.87], [2.77, 6.28, 7.25], [-12.02, 10.98, 7.38], [-12.02, 8.61, 7.94], [0.93, 5.44, 8.34], [0.92, 3.05, 9.14], [-13.87, 7.74, 9.1], [-12.02, 11.26, 9.65], [2.77, 6.56, 9.73], [-12.02, 8.96, 10.44], [0.92, 4.97, 10.84], [-13.87, 7.41, 11.41], [0.92, 2.7, 11.62], [2.77, 6.2, 12.02], [-12.02, 10.91, 12.21], [-12.01, 8.44, 12.81], [0.91, 5.63, 13.29], [0.9, 3.1, 13.83], [-13.9, 7.82, 13.99], [-12.01, 11.29, 14.49], [2.77, 6.57, 14.74], [-12.02, 9.07, 15.15], [0.93, 4.96, 15.64], [-13.87, 7.57, 16.17], [0.97, 2.72, 17.0], [2.88, 6.19, 17.08], [-11.92, 10.91, 16.87], [-11.95, 8.46, 17.47], [1.03, 4.99, 17.97], [0.92, 7.45, 6.79], [-2.77, 2.73, 6.87], [-0.92, 6.28, 7.25], [-0.92, 3.98, 7.38], [-0.92, 1.61, 7.94], [-2.77, 5.44, 8.34], [-2.77, 3.05, 9.14], [0.93, 7.74, 9.1], [-0.92, 4.26, 9.65], [-0.92, 6.56, 9.73], [-0.93, 1.97, 10.44], [-2.77, 4.97, 10.84], [0.92, 7.41, 11.41], [-2.77, 2.7, 11.62], [-0.92, 6.2, 12.02], [-0.92, 3.92, 12.21], [-0.99, 1.42, 12.87], [-2.76, 5.63, 13.31], [-2.81, 3.09, 13.85], [0.9, 7.83, 14.26], [-0.95, 4.28, 14.51], [-0.92, 6.55, 14.85], [-0.97, 2.06, 15.31], [-2.81, 4.95, 15.69], [0.98, 7.37, 16.49], [-2.76, 2.68, 17.0], [-0.84, 6.22, 17.21], [-0.93, 3.91, 16.94], [-0.83, 1.43, 17.73], [-2.74, 5.27, 18.03], [-1.33, 3.17, 31.42], [1.44, 4.04, 31.57], [1.44, 4.04, 28.61], [-1.33, 3.17, 28.58], [-1.33, 3.16, 25.68], [1.45, 4.04, 25.68], [1.43, 4.05, 22.87], [-1.33, 3.15, 22.83], [-1.31, 3.23, 19.93], [1.37, 4.1, 20.09], [-12.43, 8.41, 31.42], [-9.65, 9.29, 31.57], [-9.65, 9.29, 28.61], [-12.43, 8.41, 28.58], [-12.42, 8.41, 25.68], [-9.65, 9.28, 25.68], [-9.62, 9.28, 22.79], [-12.41, 8.42, 22.84], [-12.47, 8.49, 20.06], [-9.63, 9.21, 19.74], [-8.73, 6.66, 31.42], [-5.95, 7.54, 31.57], [-5.95, 7.54, 28.61], [-8.73, 6.66, 28.58], [-8.72, 6.66, 25.68], [-5.95, 7.53, 25.68], [-5.93, 7.54, 22.79], [-8.72, 6.65, 22.81], [-8.75, 6.63, 20.01], [-5.9, 7.48, 19.76], [-5.03, 4.92, 31.42], [-2.26, 5.79, 31.57], [-2.25, 5.79, 28.61], [-5.03, 4.91, 28.58], [-5.03, 4.91, 25.68], [-2.25, 5.79, 25.68], [-2.24, 5.79, 22.89], [-5.04, 4.91, 22.85], [-4.85, 4.88, 20.06], [-2.22, 5.79, 20.19], [0.52, 6.66, 31.42], [-0.41, 0.54, 31.57], [-0.41, 0.54, 28.61], [0.52, 6.66, 28.58], [0.52, 6.66, 25.68], [-0.4, 0.54, 25.68], [-0.41, 0.54, 22.82], [0.54, 6.68, 22.86], [0.53, 6.73, 20.02], [-0.41, 0.56, 19.93], [-10.58, 11.91, 31.42], [-11.5, 5.79, 31.57], [-11.5, 5.79, 28.61], [-10.58, 11.91, 28.58], [-10.57, 11.91, 25.68], [-11.5, 5.79, 25.68], [-11.51, 5.78, 22.8], [-10.57, 11.9, 22.78], [-10.72, 11.76, 19.92], [-11.66, 5.78, 19.86], [-6.88, 10.16, 31.42], [-7.8, 4.04, 31.57], [-7.8, 4.04, 28.61], [-6.88, 10.16, 28.58], [-6.87, 10.16, 25.68], [-7.8, 4.04, 25.68], [-7.8, 4.02, 22.78], [-6.87, 10.16, 22.73], [-6.88, 10.14, 19.8], [-7.73, 4.05, 19.79], [-3.18, 8.41, 31.42], [-4.1, 2.29, 31.57], [-4.1, 2.29, 28.61], [-3.18, 8.41, 28.58], [-3.18, 8.41, 25.68], [-4.1, 2.29, 25.68], [-4.09, 2.29, 22.84], [-3.18, 8.42, 22.8], [-3.06, 8.37, 19.92], [-4.08, 2.27, 19.97]], "largest_force_eV_per_A": 0.023}, "notes_on_the_results": {"warnings": ["ErAs has few states at its Fermi level, which its faces, strain or doping can therefore move, and it's calculated without spin–orbit coupling."]}, "run_times": ["structure search with the learned potential PET-MAD and D3 (230 atoms): 615 s on 16 vCPUs (AMD EPYC).", "r²SCAN+rVV10 relaxation of a slab in our DFT code, 7 runs (80 to 230 atoms): 95 to 1,194 s each on 16 vCPUs (AMD EPYC).", "r²SCAN+rVV10 single point of a slab in our DFT code, 6 runs (150 to 230 atoms): 257 to 1,414 s each on 60 vCPUs (Intel Xeon).", "r²SCAN+rVV10 single point of a slab in our DFT code (80 atoms): 119 s on 16 vCPUs (Intel Xeon)."]}